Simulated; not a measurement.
{"formula": "MnFeAl2", "space_group": "P4/mmm", "property": "core-level shift in X-ray photoemission", "of": {"line": "Fe 2p", "reference": "LaFePO, in space group 129"}, "method": {"name": "r²SCAN without spin–orbit coupling, with a core electron lifted to the Fermi level on one atom in a supercell of 32 atoms, and the valence electrons relaxed (ΔSCF). Our own script subtracts the reference crystal's result", "program": "VASP 6.6.1", "known_error": "Our only tests on magnets were ten lines of Fe, Co, Ni, NiO, Co₃Sn₂S₂, CuBi₂O₄ and VN (to which r²SCAN gives moments), of which divalent Cu's lay 1.5 eV below the measured one, and the others from 0.7 below to 0.4 above, while in ionic oxides without moments most lines were about 1 eV too high."}, "notes": ["A positive shift is a higher binding energy than the reference's. The initial-state part is from the level's depth in the ground state, and the screening part is positive where the hole is screened less well than in the reference. Satellites, vibrations and surfaces are left out.", "The level's depth is from the crystal's own cell, and the screening part from two runs of the supercell with the same settings, with the hole and without. There the hole's atom is a species of its own, and the others may have softer PAW files.", "The reference was calculated at its structure as relaxed in r²SCAN.", "The remaining notes are on the crystal's structure and ground state.", "r²SCAN can give a metal moments that are too large, or that the real one lacks, and can choose the wrong order."], "caution": "Some of these results are doubtful; see the notes after them.", "values": {"binding_energy_from_the_fermi_level_eV": 707.11, "binding_energy_shift_eV": 0.31, "initial_state_part_eV": 0.19, "screening_part_eV": 0.12, "counted_from": "the Fermi level", "reference_counted_from": "the Fermi level"}, "structure": {"cell": {"a": 3.812, "c": 3.677}, "sites": [["Mn", "1a", 0, 0, 0], ["Fe", "1c", 0.5, 0.5, 0], ["Al", "2e", 0, 0.5, 0.5]], "relaxed_in": "r²SCAN", "starting_structure": "a calculated one from the Alexandria database"}, "ground_state": {"method": "r²SCAN", "program": "our DFT code", "energy_above_hull_meV_per_atom": 0, "magnetic_order": "antiferromagnetic"}, "notes_on_the_results": {"notes": ["The spins were started in the crystal's antiferromagnetic order. The reference, LaFePO, is calculated with no moments allowed, so any shift includes what the moments themselves do. The calculated moment on Fe, if it is real, would split the line into a multiplet. That is left out, since the level is averaged over both spins, so a spectrum's tallest peak may lie elsewhere. The hole changes its atom's valence moment from 2.6 to 1.6 μB. A real line then has satellites, and this is the energy of its best screened part."]}, "run_times": {"this_property": ["VASP, r²SCAN ground state with its core levels, 2 runs (8 atoms): 1.9 min (810 k-points, spin-polarised) and 13 min (648 k-points) on 16 vCPUs.", "VASP, r²SCAN ΔSCF core-level binding energy from a ground state and a core-hole run, 2 runs: 11 min (32 atoms, 75 k-points, spin-polarised) and 51 min (64 atoms, 3×3×3 k-mesh) on 16 vCPUs.", "Together these used 21 vCPU-hours.", "Its runs, timed or not, include those on its reference."]}}